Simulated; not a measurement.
{"formula": "Ni2Rh", "space_group": "Immm", "property": "relaxed structure and formation energy", "method": {"name": "r²SCAN", "program": "dft", "known_error": "On magnetic metals in our tests, it missed measured formation enthalpies by 0.08 eV per atom and volumes by 2% on average. Its competing phases and elements may have used any of our builds. Put on one zero, their energies agreed within 0.13 meV per atom in nine of ten, but about one magnetic run in fifty ended in another state."}, "notes": ["A learned potential took the relaxation's first steps, and DFT finished it. No distortion of lower symmetry was looked for, except any that an order of spins or orbitals brings, so the crystal may be unstable against one.", "The hull is built from a list of measured and predicted phases of these elements, in the same method. Most of those were relaxed by a learned potential and then loosely by DFT, which in a few left the potential's cell as it was.", "In our tests the cohesive energies of 22 transition metals missed by 0.4 eV per atom on average, and a compound carries its elements' errors in proportion.", "The states at the Fermi level are averaged over about 0.1 eV.", "The formation energy is relative to ferromagnetic fcc Ni and fcc Rh.", "The calculation leaves out spin–orbit coupling, which is strong on Rh, and can change or remove the moments, and with them the order and any gap.", "r²SCAN can give a metal moments that are too large, or that the real one lacks, and can choose the wrong order."], "values": {"formation_energy_eV_per_atom": 0.004, "energy_above_hull_meV_per_atom": 6, "cohesive_energy_eV_per_atom": 4.91, "band_gap_eV": 0.0, "states_at_fermi_level_per_eV_per_atom": 0.75, "unenhanced_sommerfeld_coefficient_mJ_per_K2_per_mol_of_atoms": 1.76, "density_g_per_cm3": 10.31, "volume_Å3_per_atom": 11.83, "magnetic_order": "ferromagnetic", "kind_of_order_is_decided_in_this_method": true, "net_moment_μB_per_formula_unit": 2.6, "dimensions_of_bonding": 3, "is_polar": false, "nearest_neighbours_Å": {"Ni–Rh": 2.54}, "neighbours": {"Ni": "5 Rh (1 at 2.54 and 4 at 2.56 Å) and 7 Ni (4 at 2.54, 1 at 2.57 and 2 at 2.59 Å) [cuboctahedron]", "Rh": "10 Ni (2 at 2.54 and 8 at 2.56 Å) and 2 Rh at 2.59 Å [cuboctahedron]"}, "lowest_mixture_of_other_formulas": [{"formula": "Ni4Rh", "space_group": "I4/m", "share_of_atoms": 0.833, "formation_energy_eV_per_atom": -0.002, "structure_is_from": "Alexandria"}, {"formula": "Rh", "share_of_atoms": 0.167}], "energy_above_that_mixture_meV_per_atom": 6}, "structure": {"cell": {"a": 2.591, "b": 3.582, "c": 7.647}, "sites": [["Ni", "4i", 0, 0, 0.3317], ["Rh", "2a", 0, 0, 0]], "relaxed_in": "r²SCAN", "before_relaxation": {"source": "a calculated one, made by putting other elements into a structure from the Materials Project or the Crystallography Open Database and relaxing it with the learned potential PET-OMat", "space_group": "Immm", "cell": {"a": 2.59, "b": 3.615, "c": 7.725}, "sites": [["Ni", "4i", 0, 0, 0.3316], ["Rh", "2a", 0, 0, 0]]}}, "notes_on_the_results": {"notes": ["Another structure of this formula, one from Alexandria in space group C2/c, lies 2 meV per atom below the crystal, which counts as a tie, and has nearly the same volume."]}, "run_times": {"relaxation_and_ground_state": ["The learned potential PET-OMat, first guess at the structure, which DFT may not use (3 atoms): 9 s on 4 vCPUs (AMD EPYC).", "r²SCAN single point (3 atoms, 243 k-points, spin-polarised): 5 s on 4 vCPUs (Intel Xeon Platinum 8375C).", "r²SCAN relaxation (3 atoms, 1,125 k-points, spin-polarised, 4 steps): 25 s on 4 vCPUs (Intel Xeon).", "r²SCAN relaxation (3 atoms, 6,000 k-points, spin-polarised, 5 steps): 5 s on one H100 GPU.", "r²SCAN single point, 10 runs: from 6 s (3 atoms, 1,125 k-points, light settings) to 22 s (6 atoms, 1,260 k-points, spin-polarised) on 4 vCPUs, summing to 2.1 min.", "r²SCAN single point, 8 runs (spin-polarised): from 5 s (6 atoms, 768 k-points, light settings) to 13 s (6 atoms, 11×11×11 k-mesh) on 16 vCPUs (AMD EPYC), summing to 77 s.", "r²SCAN relaxation, 3 runs (6 atoms, spin-polarised): from 12 s (525 k-points, 6 steps) to 25 s (11×11×11 k-mesh, 4 steps) on 16 vCPUs (AMD EPYC), summing to 52 s.", "r²SCAN single point with band energies (3 atoms, 6,000 k-points, bands at 915 k-points, spin-polarised): 69 s on 4 vCPUs (Intel Xeon Platinum 8259CL).", "Together these used 50 vCPU-minutes and 5 s of an H100."]}}